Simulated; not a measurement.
{"material": "V₂C on β-Ga₂O₃(100)", "family": "contacts to zinc oxide and gallium oxide", "design": {"semiconductor": "beta-Ga2O3", "face": "(100)", "contact": "V2C"}, "name": "V₂C on β-Ga₂O₃(100)", "semiconductor": "beta-Ga2O3", "semiconductor_face": "(100)", "contact": "V2C", "contact_structure": "relaxed from COD 1533881", "contact_space_group": "Pbcn", "spin": "none, so any magnetic order is left out", "terminating_element": null, "segregated_element": null, "method": "Periodic cells of alternating semiconductor and contact, each with two interfaces and its own orientation of the contact, which takes the strain. The learned potential PET-MAD chose each cell's endings and arrangement. The DFT code then relaxed all but the semiconductor's middle in r²SCAN (PAW, 480 eV). A barrier joins r²SCAN's Fermi level to the bulk's HSE06 band edges through the electrostatic potential in that middle. It and the interface energy are means of the cell's two interfaces. The interface energy is against the bulk semiconductor and the strained contact, whose strain energy is the learned potential's, at the chemical potentials given, which are in the middle of any range that is left free, and against the pure element for any added atoms. That with no reservoir has each cell at the potentials that favour it least, of those that the two crystals allow. A relaxation has settled once its forces are under 0.12 eV/Å and the next step promises under 0.03 eV, or once they are under 0.35 eV/Å and two steps have gained under 0.03 eV.", "check_against_measurements": {"summary": "This method failed its comparison with measurements on such contacts. Against published electron barriers of 28 contacts on ZnO and β-Ga₂O₃, it was 0.57 eV off (root mean square), and 0.28 eV too low on average. The difference between two contacts was 0.75 eV off, which is worse than the 0.25 eV of predicting none, as it makes barriers vary with the metal far more than measured ones do. Compounds and interface energies are unchecked. That comparison came before the search was made to favour stoichiometric faces, and a rerun of most of its cases was still worse than predicting none. The calculated gaps of ZnO and β-Ga₂O₃ are only 2.50 and 4.19 eV, against a measured 3.35 (as quoted in Allen's thesis, University of Canterbury, 2008) and 4.88 (as quoted by Mock et al., Physical Review B 96, 245205, 2017), so hole barriers are probably too low. So these values are this method's, and aren't known to be a real contact's.", "properties": {}}, "notes": ["every interface is clean and at 0 K; the search lets the outer 3 to 4 Å of each crystal mix, which for a reactive metal can take up most or all of the contact, as that may be only 11 Å thick", "the search is short and can miss the lowest arrangement, and the barriers have no image lowering or band bending", "the k-mesh is shifted to leave out the zone's centre, so states at a band's very edge aren't sampled; a negative barrier means that the Fermi level lies in the band, and its size is rough", "in choosing the cells, any more or less O than a stoichiometric face has was priced at whichever end of the semiconductor's range of chemical potentials favours it least"], "caution": "Some of these results are doubtful; see the notes after them.", "electron_barrier_eV": 0.69, "hole_barrier_eV": 3.5, "hse06_band_gap_eV": 4.19, "interface_energy_J_per_m2": -1.04, "interface_energy_with_no_reservoir_J_per_m2": 1.61, "values_are": "means over the cells", "cells_without_a_result": 0, "barrier_standard_error_eV": 0.85, "barrier_standard_error_is": "from the difference between a cell's two interfaces", "chemical_potentials_against_the_elements_eV": {"Ga": -2.61, "O": -1.74, "V": -0.45, "C": -0.9}, "cells": [{"contact_face": "(001)", "contact_strains_percent": [1.2, 1.0], "area_angstrom2": 52.9, "formula": "C20Ga50O83V48", "electron_barrier_eV": 0.69, "hole_barrier_eV": 3.5, "interface_energy_J_per_m2": -1.04, "rough_electron_barriers_at_the_semiconductors_upper_and_lower_faces_from_the_field_in_its_middle_eV": [-0.16, 1.54], "k_mesh": [6, 4, 1], "largest_force_eV_per_angstrom": 0.11, "relaxation_settled": true, "thickest_mixed_layer_angstrom": 0.6, "contact_atoms": 68, "contact_atoms_over_3.6_angstrom_from_the_semiconductors": 35, "structure_from_the_learned_potential": {"lattice_angstrom": [[0.0, 5.808, 0.0], [-9.115, 0.0, 0.0], [-2.445, -1.371, 40.838]], "species": ["V", "V", "V", "V", "V", "V", "V", "V", "C", "C", "C", "C", "V", "V", "V", "V", "V", "V", "V", "Ga", "O", "O", "O", "O", "O", "O", "O", "O", "O", "O", "O", "Ga", "Ga", "Ga", "Ga", "Ga", "Ga", "O", "O", "O", "O", "O", "O", "Ga", "Ga", "Ga", "Ga", "Ga", "Ga", "O", "O", "O", "O", "O", "O", "O", "O", "O", "O", "O", "O", "Ga", "Ga", "Ga", "Ga", "Ga", "Ga", "O", "O", "O", "O", "O", "O", "Ga", "Ga", "Ga", "Ga", "Ga", "Ga", "O", "O", "O", "O", "O", "O", "O", "O", "O", "O", "O", "O", "Ga", "Ga", "Ga", "Ga", "Ga", "Ga", "O", "O", "O", "O", "O", "O", "Ga", "Ga", "Ga", "Ga", "Ga", "Ga", "O", "O", "O", "O", "O", "O", "O", "O", "O", "O", "O", "Ga", "Ga", "Ga", "O", "Ga", "Ga", "Ga", "O", "O", "O", "O", "O", "O", "Ga", "Ga", "Ga", "Ga", "O", "Ga", "O", "O", "O", "O", "Ga", "O", "Ga", "V", "O", "O", "O", "O", "O", "O", "V", "V", "V", "V", "V", "V", "V", "V", "C", "C", "C", "C", "V", "V", "V", "V", "V", "V", "V", "V", "C", "C", "C", "C", "V", "V", "V", "V", "V", "V", "V", "V", "C", "C", "C", "C", "V", "V", "V", "V", "V", "V", "V", "V", "C", "C", "C", "C"], "cartesian_positions_angstrom": [[-2.872, 4.378, -16.881], [-2.864, 1.472, -16.864], [-7.432, 4.39, -16.837], [-7.387, 1.497, -16.847], [-0.579, -0.043, -16.104], [-0.606, 2.84, -16.105], [-5.149, 2.864, -16.083], [-5.128, 5.734, -16.05], [-6.284, 4.306, -15.185], [-4.064, 1.428, -15.22], [-1.631, 4.314, -15.245], [-8.55, 1.456, -15.205], [-2.797, 2.854, -14.496], [-7.275, 0.095, -14.414], [-2.851, 5.744, -14.441], [-7.389, 2.881, -14.307], [-5.294, 1.444, -13.639], [-5.187, 4.403, -13.471], [-0.602, 1.5, -13.606], [-0.29, 4.761, -13.495], [-3.361, 4.263, -13.344], [-2.439, 1.432, -13.317], [-6.214, -0.001, -12.834], [-8.93, 3.009, -12.89], [-6.174, 2.926, -12.812], [-4.503, 1.641, -11.164], [-1.46, 1.659, -10.986], [-1.534, 4.214, -11.002], [-4.589, 4.214, -11.059], [-7.612, 1.652, -10.868], [-7.627, 4.23, -10.839], [-6.145, 2.937, -10.768], [-9.082, 2.945, -10.729], [-3.024, 2.929, -10.761], [-4.554, 0.05, -10.13], [-1.516, 0.031, -10.054], [-7.591, 0.044, -9.981], [-3.058, 0.056, -9.052], [-6.019, 0.072, -9.02], [-0.029, 0.054, -8.981], [-6.052, 2.903, -8.865], [-0.019, 2.918, -8.823], [-3.049, 2.904, -8.875], [-7.588, 2.937, -7.832], [-4.556, 2.944, -7.808], [-1.533, 2.939, -7.804], [-3.044, 5.765, -7.055], [-6.065, 5.762, -7.054], [-0.005, 5.747, -7.044], [-7.581, 4.559, -6.995], [-4.549, 4.554, -6.961], [-1.54, 4.554, -6.964], [-7.586, 1.343, -6.884], [-4.548, 1.347, -6.876], [-1.538, 1.341, -6.874], [-3.039, 0.158, -5.047], [0.002, 0.153, -5.06], [-6.076, 0.156, -5.055], [-3.038, 2.77, -4.931], [0.0, 2.77, -4.931], [-6.076, 2.77, -4.931], [-1.519, 1.561, -4.864], [-7.596, 1.561, -4.864], [-4.557, 1.561, -4.864], [-3.038, 4.38, -4.054], [0.0, 4.38, -4.054], [-6.076, 4.38, -4.054], [-1.519, 4.423, -3.02], [-7.596, 4.423, -3.02], [-4.557, 4.423, -3.02], [-1.519, 1.426, -2.931], [-7.596, 1.426, -2.931], [-4.557, 1.426, -2.931], [0.0, 1.469, -1.897], [-6.076, 1.469, -1.897], [-3.038, 1.469, -1.897], [-1.519, 4.288, -1.087], [-7.596, 4.288, -1.087], [-4.557, 4.288, -1.087], [0.0, 3.079, -1.02], [-6.076, 3.079, -1.02], [-3.038, 3.079, -1.02], [0.0, 5.69, -0.913], [-6.076, 5.69, -0.913], [-3.038, 5.69, -0.913], [-1.519, 4.504, 0.913], [-7.596, 4.504, 0.913], [-4.557, 4.504, 0.913], [-1.519, 1.308, 1.02], [-7.596, 1.308, 1.02], [-4.557, 1.308, 1.02], [0.0, 0.099, 1.087], [-6.076, 0.099, 1.087], [-3.038, 0.099, 1.087], [-1.519, 2.918, 1.897], [-7.596, 2.918, 1.897], [-4.557, 2.918, 1.897], [0.0, 2.961, 2.931], [-6.076, 2.961, 2.931], [-3.038, 2.961, 2.931], [0.0, 5.772, 3.02], [-6.076, 5.772, 3.02], [-3.038, 5.772, 3.02], [-7.596, 0.006, 4.054], [-4.557, 0.006, 4.054], [-1.519, 0.006, 4.054], [0.0, 2.826, 4.864], [-6.076, 2.826, 4.864], [-3.038, 2.826, 4.864], [-7.596, 1.616, 4.931], [-4.557, 1.616, 4.931], [-1.519, 1.616, 4.931], [-7.588, 4.242, 5.09], [-4.54, 4.24, 5.082], [-1.541, 4.242, 5.083], [-0.005, 3.056, 6.899], [-6.059, 3.044, 6.913], [-3.053, 3.034, 6.952], [-0.004, 5.663, 7.022], [-6.058, 5.672, 7.028], [-1.511, 4.452, 7.017], [-4.579, 4.439, 7.029], [-7.586, 4.464, 7.053], [-3.056, 5.642, 7.157], [-0.041, 1.474, 7.852], [-6.009, 1.47, 7.888], [-3.046, 1.481, 7.967], [-7.591, 1.522, 8.844], [-1.467, 4.294, 8.962], [-1.512, 1.507, 9.015], [-4.649, 4.282, 9.018], [-7.574, 4.36, 9.036], [-4.55, 1.496, 9.093], [-3.05, 4.377, 9.801], [0.006, 4.34, 10.024], [-6.097, 4.308, 10.127], [-7.613, 1.256, 10.668], [-0.02, 0.152, 10.942], [-1.502, 1.455, 10.975], [-6.098, 0.139, 11.027], [-2.977, 0.026, 11.043], [-9.007, 2.769, 11.063], [-2.943, 2.921, 11.062], [-4.583, 1.395, 11.075], [-6.246, 2.724, 11.168], [-2.465, 4.315, 12.44], [-7.676, 3.141, 12.684], [-1.764, 1.497, 13.073], [-4.465, 1.474, 13.084], [-4.139, 4.363, 13.224], [-8.442, 1.488, 13.282], [-6.428, 4.394, 13.334], [-8.842, 4.456, 13.346], [-0.718, 0.129, 13.998], [-0.715, 2.9, 14.036], [-5.318, 2.946, 14.075], [-5.262, 5.789, 14.088], [-3.042, 1.478, 14.623], [-7.528, 1.593, 14.906], [-7.589, 4.438, 14.906], [-3.101, 4.449, 14.896], [-1.9, 0.09, 15.586], [-4.12, 2.872, 15.641], [-6.431, 0.05, 15.678], [-8.753, 2.977, 15.702], [-0.744, 1.469, 16.497], [-5.289, 4.344, 16.509], [-5.27, 1.446, 16.518], [-0.79, 4.397, 16.519], [-3.036, 0.11, 17.263], [-2.997, 3.018, 17.276], [-7.588, 0.108, 17.317], [-7.577, 3.016, 17.322], [-1.884, 1.538, 18.133], [-6.433, 1.538, 18.156], [-4.157, 4.44, 18.142], [-8.737, 4.448, 18.154], [-0.766, 3.018, 19.01], [-5.311, 3.011, 19.004], [-0.739, 0.117, 19.0], [-5.291, 0.103, 19.009], [-3.044, 1.477, 19.761], [-7.598, 1.483, 19.779], [-3.003, 4.38, 19.767], [-7.572, 4.386, 19.782], [-4.161, 2.954, 20.63], [-8.728, 2.96, 20.639], [-1.885, 0.056, 20.629], [-6.444, 0.052, 20.638], [-0.767, 4.385, 21.506], [-5.318, 4.38, 21.491], [-0.73, 1.478, 21.498], [-5.287, 1.477, 21.493], [-3.004, 3.016, 22.255], [-7.576, 3.017, 22.266], [-3.039, 0.116, 22.254], [-7.6, 0.105, 22.264], [-1.882, 1.54, 23.118], [-6.454, 1.533, 23.109], [-4.16, 4.444, 23.107], [-8.721, 4.44, 23.133]]}, "structure_relaxed_in_r2scan": {"lattice_angstrom": [[0.0, 5.808, 0.0], [-9.115, 0.0, 0.0], [-2.375, -1.379, 40.874]], "species": ["V", "V", "V", "V", "V", "V", "V", "V", "C", "C", "C", "C", "V", "V", "V", "V", "V", "V", "V", "Ga", "O", "O", "O", "O", "O", "O", "O", "O", "O", "O", "O", "Ga", "Ga", "Ga", "Ga", "Ga", "Ga", "O", "O", "O", "O", "O", "O", "Ga", "Ga", "Ga", "Ga", "Ga", "Ga", "O", "O", "O", "O", "O", "O", "O", "O", "O", "O", "O", "O", "Ga", "Ga", "Ga", "Ga", "Ga", "Ga", "O", "O", "O", "O", "O", "O", "Ga", "Ga", "Ga", "Ga", "Ga", "Ga", "O", "O", "O", "O", "O", "O", "O", "O", "O", "O", "O", "O", "Ga", "Ga", "Ga", "Ga", "Ga", "Ga", "O", "O", "O", "O", "O", "O", "Ga", "Ga", "Ga", "Ga", "Ga", "Ga", "O", "O", "O", "O", "O", "O", "O", "O", "O", "O", "O", "Ga", "Ga", "Ga", "O", "Ga", "Ga", "Ga", "O", "O", "O", "O", "O", "O", "Ga", "Ga", "Ga", "Ga", "O", "Ga", "O", "O", "O", "O", "Ga", "O", "Ga", "V", "O", "O", "O", "O", "O", "O", "V", "V", "V", "V", "V", "V", "V", "V", "C", "C", "C", "C", "V", "V", "V", "V", "V", "V", "V", "V", "C", "C", "C", "C", "V", "V", "V", "V", "V", "V", "V", "V", "C", "C", "C", "C", "V", "V", "V", "V", "V", "V", "V", "V", "C", "C", "C", "C"], "cartesian_positions_angstrom": [[-2.907, 4.393, -16.971], [-2.832, 1.466, -16.929], [-7.448, 4.391, -16.934], [-7.376, 1.491, -16.928], [-0.551, -0.084, -16.189], [-0.638, 2.823, -16.194], [-5.155, 2.839, -16.154], [-5.084, 5.7, -16.142], [-6.3, 4.305, -15.295], [-4.043, 1.406, -15.307], [-1.669, 4.32, -15.336], [-8.53, 1.472, -15.293], [-2.826, 2.862, -14.556], [-7.23, 0.108, -14.53], [-2.849, 5.744, -14.43], [-7.382, 2.905, -14.362], [-5.324, 1.449, -13.765], [-5.176, 4.442, -13.598], [-0.623, 1.522, -13.745], [-0.221, 4.726, -13.674], [-3.363, 4.24, -13.364], [-2.462, 1.467, -13.358], [-6.221, -0.029, -12.917], [-8.978, 2.972, -12.905], [-6.12, 2.928, -12.854], [-4.508, 1.655, -11.064], [-1.494, 1.669, -10.926], [-1.537, 4.216, -10.943], [-4.562, 4.22, -10.983], [-7.605, 1.66, -10.865], [-7.62, 4.22, -10.842], [-6.118, 2.936, -10.799], [-9.094, 2.942, -10.762], [-3.025, 2.939, -10.716], [-4.552, 0.052, -10.087], [-1.517, 0.036, -10.033], [-7.591, 0.042, -10.004], [-3.051, 0.055, -9.0], [-6.039, 0.065, -8.991], [-0.014, 0.05, -8.964], [-6.053, 2.91, -8.857], [-0.014, 2.921, -8.822], [-3.046, 2.914, -8.822], [-7.586, 2.94, -7.849], [-4.566, 2.948, -7.802], [-1.518, 2.943, -7.801], [-3.042, 5.759, -7.053], [-6.071, 5.759, -7.055], [0.002, 5.747, -7.046], [-7.584, 4.549, -6.957], [-4.555, 4.553, -6.924], [-1.529, 4.553, -6.928], [-7.588, 1.346, -6.864], [-4.554, 1.345, -6.85], [-1.528, 1.34, -6.85], [-3.039, 0.167, -5.019], [0.004, 0.164, -5.028], [-6.079, 0.166, -5.024], [-3.038, 2.77, -4.931], [0.0, 2.77, -4.931], [-6.076, 2.77, -4.931], [-1.519, 1.561, -4.864], [-7.596, 1.561, -4.864], [-4.557, 1.561, -4.864], [-3.038, 4.38, -4.054], [0.0, 4.38, -4.054], [-6.076, 4.38, -4.054], [-1.519, 4.423, -3.02], [-7.596, 4.423, -3.02], [-4.557, 4.423, -3.02], [-1.519, 1.426, -2.931], [-7.596, 1.426, -2.931], [-4.557, 1.426, -2.931], [0.0, 1.469, -1.897], [-6.076, 1.469, -1.897], [-3.038, 1.469, -1.897], [-1.519, 4.288, -1.087], [-7.596, 4.288, -1.087], [-4.557, 4.288, -1.087], [0.0, 3.079, -1.02], [-6.076, 3.079, -1.02], [-3.038, 3.079, -1.02], [0.0, 5.69, -0.913], [-6.076, 5.69, -0.913], [-3.038, 5.69, -0.913], [-1.519, 4.504, 0.913], [-7.596, 4.504, 0.913], [-4.557, 4.504, 0.913], [-1.519, 1.308, 1.02], [-7.596, 1.308, 1.02], [-4.557, 1.308, 1.02], [0.0, 0.099, 1.087], [-6.076, 0.099, 1.087], [-3.038, 0.099, 1.087], [-1.519, 2.918, 1.897], [-7.596, 2.918, 1.897], [-4.557, 2.918, 1.897], [0.0, 2.961, 2.931], [-6.076, 2.961, 2.931], [-3.038, 2.961, 2.931], [0.0, 5.772, 3.02], [-6.076, 5.772, 3.02], [-3.038, 5.772, 3.02], [-7.596, 0.006, 4.054], [-4.557, 0.006, 4.054], [-1.519, 0.006, 4.054], [0.0, 2.826, 4.864], [-6.076, 2.826, 4.864], [-3.038, 2.826, 4.864], [-7.596, 1.616, 4.931], [-4.557, 1.616, 4.931], [-1.519, 1.616, 4.931], [-7.598, 4.23, 5.048], [-4.544, 4.23, 5.045], [-1.539, 4.23, 5.046], [-0.008, 3.05, 6.864], [-6.067, 3.047, 6.865], [-3.049, 3.032, 6.904], [-0.012, 5.65, 6.964], [-6.066, 5.653, 6.965], [-1.527, 4.448, 7.019], [-4.567, 4.438, 7.031], [-7.595, 4.453, 7.044], [-3.053, 5.658, 7.067], [-0.043, 1.456, 7.823], [-6.019, 1.456, 7.831], [-3.048, 1.471, 7.96], [-7.589, 1.493, 8.783], [-1.504, 4.298, 8.949], [-1.496, 1.497, 8.96], [-4.621, 4.3, 8.994], [-7.595, 4.339, 8.997], [-4.582, 1.507, 8.991], [-3.053, 4.377, 9.899], [-0.021, 4.312, 10.02], [-6.098, 4.332, 10.072], [-7.612, 1.289, 10.624], [0.0, 0.147, 10.876], [-1.51, 1.388, 10.962], [-6.096, 0.17, 10.954], [-3.032, 0.136, 10.915], [-8.969, 2.731, 11.019], [-3.032, 2.807, 11.0], [-4.544, 1.402, 11.031], [-6.246, 2.752, 11.131], [-2.339, 4.037, 12.515], [-7.588, 3.14, 12.712], [-1.66, 1.437, 13.032], [-4.405, 1.47, 13.091], [-4.039, 4.384, 13.201], [-8.334, 1.503, 13.251], [-6.327, 4.404, 13.349], [-8.727, 4.47, 13.356], [-0.574, 0.14, 14.031], [-0.642, 2.868, 14.054], [-5.226, 2.981, 14.077], [-5.162, 5.812, 14.082], [-2.922, 1.506, 14.611], [-7.471, 1.567, 14.928], [-7.487, 4.411, 14.918], [-3.055, 4.482, 14.95], [-1.811, 0.081, 15.598], [-4.043, 2.867, 15.656], [-6.35, 0.052, 15.679], [-8.676, 2.982, 15.724], [-0.633, 1.433, 16.507], [-5.238, 4.322, 16.513], [-5.179, 1.42, 16.51], [-0.737, 4.368, 16.536], [-2.991, 0.107, 17.259], [-2.905, 3.002, 17.28], [-7.525, 0.092, 17.31], [-7.475, 3.006, 17.328], [-1.794, 1.508, 18.124], [-6.349, 1.51, 18.146], [-4.072, 4.418, 18.138], [-8.655, 4.424, 18.151], [-0.702, 3.008, 18.996], [-5.245, 3.009, 18.988], [-0.632, 0.106, 18.996], [-5.186, 0.104, 18.998], [-2.975, 1.45, 19.745], [-7.531, 1.45, 19.772], [-2.902, 4.348, 19.758], [-7.474, 4.352, 19.776], [-4.077, 2.94, 20.609], [-8.644, 2.942, 20.622], [-1.805, 0.044, 20.612], [-6.36, 0.037, 20.62], [-0.706, 4.348, 21.472], [-5.251, 4.347, 21.459], [-0.628, 1.441, 21.472], [-5.179, 1.44, 21.47], [-2.902, 3.014, 22.234], [-7.479, 3.01, 22.25], [-2.985, 0.109, 22.224], [-7.54, 0.107, 22.243], [-1.809, 1.512, 23.08], [-6.365, 1.507, 23.084], [-4.082, 4.424, 23.082], [-8.645, 4.419, 23.099]]}}], "notes_on_the_results": {"notes": ["in cell 1 one or more of the contact's atoms have at least four O neighbours, as in their oxide, which the mixed layer's thickness can miss; the barrier is that of this reacted interface", "in cell 1 the two interfaces together hold much more O than the semiconductor's formula gives, as the search could add and remove atoms; a real contact with less O to draw on could have another barrier", "at electron barriers under 0.31 eV the Fermi level is inside r²SCAN's own conduction band, whose electrons may hold the barrier up", "a negative interface energy may mean that the two crystals gain by reacting, or may come from where a free chemical potential was put in its range. The barrier is that of the arrangements found, and another search could give a different one", "the search could add or remove atoms at the chemical potentials given, as if from a reservoir, and the interface energy includes what that gained; had the two crystals been their only source, with pure elements left over, the same cells would give 1.61 J/m², or less if those elements reacted in turn", "the valence edge is the highest level on the k-mesh, without spin–orbit coupling, so the gap and the hole barrier may be a little over this method's converged values"]}, "run_times": ["structure search with the learned potential PET-MAD (201 atoms): 1,005 s on 16 vCPUs (AMD EPYC).", "r²SCAN relaxation (201 atoms): 539 s on 16 vCPUs (Intel Xeon).", "r²SCAN single point (201 atoms): 3,410 s on 16 vCPUs (AMD EPYC)."]}